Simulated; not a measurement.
{"what": "Modifying a surface, as before an etch: added HF, on bare α-MoO₃(010)", "coverage": "9 HF molecules in the cell, which is 7.0 per nm², or 1 for each (1×1) cell of the unreconstructed face", "series": "The coverage changes, through 1, 2, 4, 7, 9 and 14 in the cell.", "method": "Plane-wave PAW DFT in our DFT code, with a smooth cutoff centred on 570 eV, a Γ-centred 2×2 mesh, a dipole correction, and Gaussian smearing of 0.02 eV, extrapolated to zero. Slabs and gases were relaxed in r²SCAN+rVV10. RPBE, rev-vdW-DF2 and HSE06 are single points on the r²SCAN+rVV10 structures and lattice, and of those only rev-vdW-DF2 has dispersion. The cell keeps the untreated lattice, so a modified layer can be strained. Energies have no zero-point, thermal or spin–orbit terms, and none is a barrier. Each slab's energy had a search for lower electronic states, spin-polarised ones included (a lighter one in HSE06). Each gas is the lowest of a few shapes, in each functional's own lowest spin, which needn't be the measured ground state.", "starting_surface": "Mo₁₈O₅₄, over 129.2 Å². The slab was cut from the bulk crystal, with one double layer of octahedra, of which the lower Mo and two in three of their O are held. The face's indices are those of the setting Pbnm. The slab is one sheet, which is too thin for a step that removes Mo.", "search": "Basin hopping with short anneals, on the learned potentials PET-MAD-XS and PET-MAD-S (1.6), which have no spin, tried 27,375 structures, with the added atoms on the surface, in its bonds and beneath it. From the lowest, 200 more were tried on another learned potential. The lowest structures at a neighbouring coverage (after a further search) and with other added elements were also tried here, first on a learned potential. The structure shown was missed by this coverage's own search, and found by a further search from a neighbouring coverage's lowest. The surface's own atoms could move, but none was added or lost. A structure didn't count if a molecule had come off (but for a hydride that hydrogen bonds hold), if two like added atoms had bonded, if one lay among the held atoms, or if it stood over 6 Å above the starting top. DFT calculated 24 of them and relaxed 16, with PET-MAD-S choosing the optimiser's steps. The lowest in this cell needn't be the real surface's form, nor one that it can reach.", "known_errors": "This surface's values haven't been checked against measurements. On elemental metals, r²SCAN+rVV10 overbound 14 measured adatoms by a mean 12% of their bonds (0.41 eV), and RPBE erred by 5%. Against nine measured enthalpies of reactions among main-group gases, the bare electronic energies were off by a mean 2% (0.16 eV) in r²SCAN+rVV10, 8% in RPBE, 5% in rev-vdW-DF2 and 2% in HSE06. Against four of tungsten's fluorides, which also lack spin–orbit coupling, r²SCAN+rVV10 overbound by a mean 7% (0.9 eV). Removal energies haven't been checked against measurements, and aren't etch rates. They can jump by several eV between coverages, with how well the hole heals. Of about 1,600 whose remaining atoms another calculation also reached, a fifth were over 10% lower with the rest in its lowest known form. RPBE's removal energies can be far below the others'. In one test each on Si, TiN and HfO₂, relaxing the slabs in RPBE at its own volume raised them by 1, 5 and 19% (up to 0.65 eV), which closed under a fifth of that difference. A second search, twice as hard and from another seed, ended over 0.05 eV a cell above or below the first in 3 of 78 plain overlayers, and in 33 of 76 rebuilt layers. Those 33 differed by a median 3% of the mean reaction energy (0.04 eV), and four by over 10%. On the same structures and one k-point, VASP differed from our DFT code by a mean 0.7% in both 173 reaction energies (0.01 eV) and 100 removal energies (0.03 eV). Lower structures can still have been missed. A rebuilt layer's shift of levels depends on the structure that its search ended in, which all the methods share. In 76 such layers a second search moved it by a mean 22% (0.24 eV) in r²SCAN+rVV10, and by up to 2 eV, with a change of sign. It moved 78 plain overlayers' shifts by a mean 4%, and seven of those by 0.05 to 0.5 eV.", "lowest_structure_in_r²SCAN+rVV10": "Back bonds broken in the cell: 7. Added atoms that lie beneath a neighbour, other than H on N, O or a halogen: 2. Atoms other than H, N, O, S and halogens that lie over 1.2 Å from the starting places that they best match: 1 Mo (up to 3.3 Å; 1 lifted by over 1.5 Å, and at most 3.1). Still whole: 2 of the 9 HF. Formed, and still on the surface: 1 H₂O and 1 H₃O⁺.", "reaction_energies_eV (negative is downhill)": [{"reaction": "HF(g) → HF(surface, split or whole)", "mean_from_the_starting_surface": {"r²SCAN+rVV10": -0.59, "RPBE": -0.32, "rev-vdW-DF2": -0.51, "HSE06": -0.43}, "methods_on_its_sign": "they agree", "mean_from_7_to_9_in_the_cell": {"r²SCAN+rVV10": -0.58, "RPBE": -0.38, "rev-vdW-DF2": -0.55, "HSE06": -0.49}}], "taking_off_an_atom": {"about": "The energy to take one atom of the surface into the gas, alone or with ligands from within 5 Å. PET-MAD-S ranked up to 12 unlike atoms that have enough within that reach, mostly with only their own and the nearest others, and DFT relaxed what the easiest of those left behind. That had no further search, so each value is an upper bound on its reaction's energy in this cell. A lone atom was taken from a modified site. Bonds and moves are net changes, since a like atom can drop into the hole. Only these products were tried.", "from_this_surface": [{"leaves_as": "H₂O(g)", "its_unpaired_electrons_in_r²SCAN+rVV10": 0, "energy_eV": {"r²SCAN+rVV10": 0.92, "RPBE": 0.63, "rev-vdW-DF2": 0.87, "HSE06": 0.8}, "methods_on_the_sign": "they agree", "bonds_cut": {"O–H": 1}, "its_ligands": "It had 2 of its 2 ligands already.", "atoms_tried": 10, "largest_move_of_the_rest_Å": 1.83}]}, "the_modified_layer": {"about": "All in r²SCAN+rVV10, as means over each group. For the surface's own atoms, two numbers are the values before and after the modification. Bonds are judged by distance. A back bond joins two of the starting surface's atoms, other than H and terminal groups, and counts as broken once it's 25% longer or another atom has gone into it. ICOHP (more negative for a stronger covalent bond, and not a bond energy) and the bond order ICOBI come from our DFT code's own, still provisional projection, and compare only between bonds of the same elements. Bader's charges are left out where their basins are in doubt. Löwdin's depend on the projection, and show only trends.", "added_atoms": [{"atoms": "5 F, bonded to 1 Mo", "height_over_those_Å": 0.09, "Bader_charge_e": -0.62, "Löwdin_charge_e": -0.43, "F–Mo": {"length_Å": 1.873, "range_Å": [1.84, 1.92], "ICOHP_eV": -5.48, "ICOBI": 0.69}}, {"atoms": "2 F, bonded to 1 H", "height_over_those_Å": 0.66, "Bader_charge_e": -0.76, "Löwdin_charge_e": -0.46, "F–H": {"length_Å": 1.012, "range_Å": [0.96, 1.06], "ICOHP_eV": -7.91, "ICOBI": 0.53}}, {"atoms": "1 F, bonded to 2 Mo, with at least one of those over 0.6 Å above it", "height_over_those_Å": -0.86, "Bader_charge_e": -0.72, "Löwdin_charge_e": -0.53, "F–Mo": {"length_Å": 2.168, "range_Å": [1.99, 2.34], "ICOHP_eV": -2.59, "ICOBI": 0.28}}, {"atoms": "1 F, bonded to 1 Mo, with at least one of those over 0.6 Å above it", "height_over_those_Å": -1.23, "Bader_charge_e": -0.61, "Löwdin_charge_e": -0.42, "F–Mo": {"length_Å": 1.863, "ICOHP_eV": -5.61, "ICOBI": 0.72}}, {"atoms": "7 H, bonded to 1 O", "height_over_those_Å": -0.16, "Bader_charge_e": 0.66, "Löwdin_charge_e": 0.43, "H–O": {"length_Å": 0.99, "range_Å": [0.97, 1.05], "ICOHP_eV": -8.97, "ICOBI": 0.7}}, {"atoms": "1 H, bonded to 1 F", "height_over_those_Å": -0.83, "Bader_charge_e": 0.75, "Löwdin_charge_e": 0.48, "H–F": {"length_Å": 0.96, "ICOHP_eV": -8.89, "ICOBI": 0.6}}, {"atoms": "1 H, bonded to 1 F and 1 O", "height_over_those_Å": 0.02, "Bader_charge_e": 0.72, "Löwdin_charge_e": 0.44, "H–O": {"length_Å": 1.29, "ICOHP_eV": -4.23, "ICOBI": 0.35}, "H–F": {"length_Å": 1.064, "ICOHP_eV": -6.93, "ICOBI": 0.46}}], "lowest_and_highest_added_atom_over_the_starting_top_Å": [-2.17, 2.98], "mean_distance_to_the_nearest_like_added_atom_Å": {"H": 2.07, "F": 2.86}, "the_surface's_atoms": [{"atoms": "1 Mo, bonded to 1 F of the added atoms", "rise_Å": 0.0, "Bader_charge_e": [2.8, 2.83], "change_of_Löwdin_charge_e": 0.05, "back_bonds_an_atom": {"before": 4.0, "kept": 3.0, "broken": 1.0, "new": {"O": 1.0}}, "kept_back_bonds": {"to": "O", "length_Å": [1.956, 1.945], "ICOHP_eV": [-5.7, -5.9], "ICOBI": [0.802, 0.832]}}, {"atoms": "1 Mo, bonded to 2 F of the added atoms", "rise_Å": 0.76, "Bader_charge_e": [2.8, 2.85], "change_of_Löwdin_charge_e": 0.09, "back_bonds_an_atom": {"before": 4.0, "kept": 2.0, "broken": 2.0}, "kept_back_bonds": {"to": "O", "length_Å": [1.844, 1.867], "ICOHP_eV": [-7.2, -7.04], "ICOBI": [1.057, 1.055]}}, {"atoms": "1 lifted Mo, bonded to 5 F of the added atoms", "rise_Å": 3.08, "Bader_charge_e": [2.8, 3.03], "change_of_Löwdin_charge_e": 0.29, "back_bonds_an_atom": {"before": 4.0, "kept": 0.0, "broken": 4.0}}, {"atoms": "2 O, bonded to 1 H of the added atoms", "rise_Å": 0.0, "Bader_charge_e": [-1.13, -1.18], "change_of_Löwdin_charge_e": 0.03, "back_bonds_an_atom": {"before": 2.0, "kept": 1.0, "broken": 1.0, "new": {"Mo": 1.0}}, "kept_back_bonds": {"to": "Mo", "length_Å": [1.939, 1.954], "ICOHP_eV": [-5.21, -5.04], "ICOBI": [0.684, 0.699]}}, {"atoms": "2 lifted O, bonded to 3 H of the added atoms", "rise_Å": 4.18, "Bader_charge_e": [-1.05, -1.22], "change_of_Löwdin_charge_e": 0.08, "back_bonds_an_atom": {"before": 2.0, "kept": 0.0, "broken": 2.0}}], "broken_back_bonds_in_the_cell": 7, "held_by_hydrogen_bonds_alone": {"H₂O···HF, with a shared proton": 1, "H₃O⁺": 1, "HF": 1}}, "levels_eV": {"about": "The edges are the highest filled and lowest empty levels on the mesh, from the vacuum over the top face. The whole slab's are often states of its untreated back, so the upper half's take only levels with a third or more of their weight above about the starting slab's middle, and can jump by 1 eV or more as a level crosses that share. They are a thin slab's, which may be surface states, and aren't the bulk's ionisation energy or electron affinity.", "edges": {"r²SCAN+rVV10": {"before": {"whole_slab": [-8.9, -6.58], "upper_half": [-8.9, -6.58]}, "after": {"whole_slab": [-8.37, -6.1], "upper_half": [-8.76, -6.1]}}, "HSE06": {"before": {"whole_slab": [-9.62, -6.35], "upper_half": [-9.62, -6.35]}, "after": {"whole_slab": [-9.06, -5.85], "upper_half": [-9.52, -5.85]}}}, "rise_of_the_vacuum_level_over_the_held_atoms'_potential": {"r²SCAN+rVV10": -0.5, "RPBE": -0.49, "rev-vdW-DF2": -0.48, "HSE06": -0.51}}, "other_structures": {"others_that_r²SCAN+rVV10_relaxed_to_within_0.01_to_0.2_eV_a_cell": 3, "some_with_other_sites_or_bonds (which needn't be the next lowest)": [{"r²SCAN+rVV10_energy_above_this_one_eV_a_cell": 0.12, "added_atoms": "8 H bonded to 1 O; 6 F bonded to 1 Mo; 1 F bonded to 1 H; 1 F bonded to 1 Mo, with at least one of those over 0.6 Å above it; 1 F bonded to 2 Mo, with at least one of those over 0.6 Å above it; 1 H bonded to 1 F. Broken bonds of the surface's own: 5."}, {"r²SCAN+rVV10_energy_above_this_one_eV_a_cell": 0.25, "added_atoms": "5 H bonded to 1 O; 3 F bonded to 1 H; 3 F bonded to 1 Mo; 3 H bonded to 1 F; 2 F bonded to 1 Mo, with at least one of those over 0.6 Å above it; 1 F bonded to 2 Mo, with at least one of those over 0.6 Å above it; 1 H bonded to 2 O. Broken bonds of the surface's own: 6."}, {"r²SCAN+rVV10_energy_above_this_one_eV_a_cell": 0.94, "added_atoms": "9 F bonded to 1 H; 9 H bonded to 1 F. Broken bonds of the surface's own: 0."}]}, "structure": {"about": "Relaxed in r²SCAN+rVV10, in Cartesian Å, and without its 9 deepest atoms.", "cell": [[11.036, 0.0, 0.0], [0.0, 11.71, 0.0], [0.0, 0.0, 26.0]], "added": ["F 2.04 2.27 11.21", "H 0.89 1.69 10.81", "H 2.98 2.15 10.71", "H 10.30 1.90 10.42", "F 9.22 3.02 10.41", "F 8.08 11.05 10.25", "H 0.11 0.73 9.71", "H 4.28 1.25 9.63", "H 4.37 2.80 9.60", "H 8.88 3.37 9.57", "F 6.67 9.13 9.33", "F 10.19 9.95 9.27", "F 8.79 7.98 8.42", "F 9.43 0.92 8.40", "F 8.19 10.50 7.63", "H 9.44 7.36 6.47", "H 9.92 10.60 6.32", "F 6.36 7.80 6.05"], "others": ["O 8.69 8.55 11.08", "O 11.02 1.22 10.55", "O 4.15 2.05 10.18", "Mo 8.48 9.35 9.65", "O 6.84 1.43 8.43", "O 1.09 0.16 8.24", "O 0.88 7.84 8.24", "O 4.57 4.02 8.23", "O 4.41 0.07 8.22", "O 4.48 7.88 8.21", "O 8.39 3.95 8.20", "O 0.88 3.92 8.20", "Mo 7.89 0.74 7.33", "Mo 0.90 8.08 6.59", "Mo 4.53 8.09 6.56", "Mo 0.97 0.26 6.56", "Mo 4.60 0.28 6.56", "Mo 4.59 4.19 6.55", "Mo 0.90 4.17 6.54", "Mo 8.28 4.25 6.52", "O 8.32 5.93 6.42", "O 0.97 9.82 6.42", "O 0.91 5.90 6.38", "O 4.57 2.02 6.38", "O 4.56 9.82 6.36", "O 4.59 5.91 6.34", "O 0.83 1.97 6.28", "O 8.29 2.00 6.23", "O 6.43 11.71 6.16", "O 10.12 11.52 6.08", "O 6.42 3.91 6.06", "O 2.74 7.76 6.04", "O 2.74 3.87 6.03", "O 2.75 11.70 5.99", "O 10.13 7.85 5.99", "O 10.12 3.90 5.99", "O 4.59 0.00 4.25", "O 4.57 7.80 4.24", "O 8.26 3.91 4.23", "O 4.59 3.89 4.23", "O 0.93 7.81 4.22", "O 0.93 11.71 4.21", "O 0.92 3.89 4.20", "O 8.27 11.67 4.07", "O 8.26 7.77 4.05", "O 2.75 1.87 3.88", "O 2.75 5.77 3.88", "O 2.75 9.67 3.88", "O 6.43 1.87 3.88", "O 6.43 5.77 3.88", "O 6.43 9.67 3.88", "O 10.11 1.87 3.88", "O 10.11 5.77 3.88", "O 10.11 9.67 3.88", "Mo 2.75 3.60 3.66", "Mo 2.75 7.51 3.66", "Mo 2.75 11.41 3.66", "Mo 6.43 3.60 3.66", "Mo 6.43 7.51 3.66", "Mo 6.43 11.41 3.66", "Mo 10.11 3.60 3.66", "Mo 10.11 7.51 3.66", "Mo 10.11 11.41 3.66"]}, "beyond_DFT": {"method": "The RPA is exact exchange and the random-phase approximation's correlation on PBEsol's orbitals, in our DFT code, as single points without spin on the r²SCAN+rVV10 structures, and rSE adds renormalised single excitations. The slabs have one shifted k-point, or 2×2 where that needed a large correction, and 10 Å or more of vacuum, and the response a cutoff of 200 eV, with our DFT code's own corrections for the mesh and that cutoff. A 2×2 mesh moved three such energies by at most 2%, and six with large corrections by 1 to 22% (about 0.02 eV at most). 400 eV moved three on Si(100) by about 1%. These values haven't been checked against measurements.", "k_mesh": "1×1", "reaction": "HF(g) → HF(surface, split or whole)", "mean_from_the_starting_surface_eV": {"RPA": -0.34, "RPA+rSE": -0.58}, "doubts": ["rSE may overbind on a metal with an empty d shell: against 13 measured adsorptions on TiO₂ it did so by a mean 29% (0.23 eV), where the plain RPA erred by 8%."]}, "run_times": ["r²SCAN+rVV10 relaxation of the starting surface in our DFT code, with other functionals' single points (72 atoms): 564 s on 16 vCPUs (AMD EPYC).", "r²SCAN+rVV10 relaxations of a gas in our DFT code, with other functionals' single points, 2 runs (2 to 3 atoms): 800 to 1,851 s each on 8 vCPUs (AMD EPYC).", "relaxations with the treatment undone, on the learned potential PET-MAD-S (1.6): 26 s on 16 vCPUs (Intel Xeon 6975P-C).", "HSE06 single points in our DFT code, from r²SCAN+rVV10's states (72 atoms): 723 s on 32 vCPUs (AMD EPYC 9755).", "basin hopping on the learned potentials PET-MAD-XS and PET-MAD-S (1.6), 4 runs (90 atoms): 2,194 to 5,867 s each on 16 vCPUs (AMD EPYC, Intel Xeon).", "random changes to structures, with no calculation: 7 s on 4 vCPUs (AMD EPYC).", "relaxations with a learned potential, and not DFT, 4 runs (90 atoms): 2 to 49 s each on one shared H100.", "r²SCAN+rVV10 relaxations of a coverage's candidates in our DFT code, with other functionals' single points, 2 runs (90 atoms): 2,339 to 3,848 s each on 16 vCPUs (Intel Xeon).", "r²SCAN+rVV10 relaxations of the surfaces that products leave behind, in our DFT code, with other functionals' single points (87 atoms): 1,313 s on 16 vCPUs (Intel Xeon 6975P-C).", "HSE06 single points in our DFT code, from r²SCAN+rVV10's states (90 atoms): 73 s on one H100.", "the RPA on PBEsol's orbitals, in our DFT code, 2 runs (72 to 90 atoms): 56 to 68 s each on one H100.", "the RPA on PBEsol's orbitals, in our DFT code (2 atoms): 10 s on one H200."]}